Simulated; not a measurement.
{"material": "amorphous Al₅₂Si₃₀Y₁₈ oxynitride with 13% N", "nominal_atomic_percent": {"Al": 20.4, "N": 7.9, "O": 52.87, "Si": 11.77, "Y": 7.06}, "how_its_cells_were_made": "The learned potential PET-MAD-S 1.6 cooled 6 melts of about 102 atoms (starting temperature 3500 to 4300 K) at 76 to 95 K/ps, with its pressure corrected to DFT's, to 45% of their starting temperature, and then to 300 K in a few ps. VASP, in r²SCAN+rVV10 without spin, then relaxed each glass's atoms and volume at 0 K. Springs kept the hot anions from pairing. So fast a quench leaves more disorder than a real glass has, and the composition may really crystallise or unmix.", "cell": "Number 2 of 6. One cell's values scatter about the glass's.", "atoms_in_the_cell": {"Al": 21, "N": 8, "O": 54, "Si": 12, "Y": 7}, "structure": {"method": "A learned potential's quench, last relaxed in r²SCAN+rVV10 by our DFT code.", "cubic_cell_side_angstrom": 10.742, "positions_angstrom": {"Al": [[5.66, 9.14, 9.66], [2.52, 7.27, 6.7], [0.18, 9.05, 7.69], [5.9, 0.38, 7.87], [8.59, 2.21, 7.07], [9.84, 0.78, 9.38], [7.23, 9.77, 1.64], [4.57, 9.15, 6.59], [1.83, 1.57, 10.22], [2.4, 9.58, 10.03], [7.36, 2.0, 0.33], [8.31, 5.51, 6.92], [0.12, 1.08, 6.22], [4.69, 1.81, 10.14], [1.63, 9.53, 4.95], [9.93, 5.32, 4.02], [3.1, 1.14, 7.69], [3.22, 4.34, 2.3], [0.21, 5.94, 6.89], [8.79, 9.08, 10.17], [1.45, 4.37, 10.71]], "N": [[6.26, 6.11, 3.97], [0.64, 5.98, 10.25], [7.52, 10.26, 3.81], [9.71, 9.77, 8.8], [1.85, 1.96, 6.63], [6.69, 6.41, 6.74], [7.81, 7.95, 2.45], [10.27, 1.84, 7.88]], "O": [[1.8, 0.27, 4.04], [8.26, 3.07, 1.5], [0.54, 3.74, 1.3], [4.95, 0.5, 4.32], [4.27, 7.41, 7.22], [5.92, 2.99, 10.6], [3.18, 6.79, 10.41], [9.25, 5.45, 2.36], [2.15, 8.34, 3.65], [8.98, 4.78, 10.44], [5.91, 9.35, 7.82], [0.59, 7.64, 6.67], [10.05, 9.1, 3.54], [9.31, 1.62, 5.5], [2.85, 8.95, 6.1], [7.15, 3.53, 4.13], [9.53, 5.7, 5.67], [4.22, 2.3, 8.44], [7.16, 0.8, 1.58], [4.06, 9.23, 10.42], [6.93, 1.52, 7.12], [2.03, 6.12, 7.99], [2.24, 3.05, 3.08], [8.33, 1.49, 9.77], [4.34, 0.23, 6.86], [1.67, 9.18, 0.86], [5.27, 6.94, 1.52], [2.28, 6.19, 5.33], [9.52, 6.1, 8.15], [5.08, 5.11, 8.47], [7.94, 3.86, 7.24], [0.46, 4.27, 7.1], [3.1, 4.33, 0.56], [9.13, 7.35, 10.45], [5.59, 8.67, 5.09], [10.45, 1.7, 2.75], [5.59, 0.39, 9.58], [2.77, 6.02, 2.69], [7.09, 9.24, 10.67], [4.8, 3.79, 5.25], [1.48, 3.12, 9.33], [2.25, 0.29, 8.99], [9.35, 9.63, 1.05], [8.1, 7.93, 5.12], [4.89, 4.12, 2.68], [3.27, 1.53, 0.38], [10.69, 3.82, 4.01], [5.43, 9.43, 2.43], [0.34, 6.55, 3.54], [0.47, 10.11, 6.25], [7.04, 5.44, 1.3], [5.85, 7.29, 9.4], [0.32, 0.93, 10.74], [1.58, 8.41, 8.95]], "Si": [[5.78, 4.36, 4.03], [6.63, 6.7, 2.35], [1.92, 6.83, 9.45], [9.75, 6.03, 9.77], [0.86, 2.91, 7.74], [5.84, 10.01, 3.9], [8.46, 8.86, 3.83], [1.92, 6.73, 3.87], [0.58, 3.06, 2.76], [8.44, 4.62, 1.23], [5.51, 6.61, 7.98], [6.63, 7.23, 5.24]], "Y": [[3.6, 8.24, 1.64], [5.05, 5.31, 10.7], [3.26, 1.78, 4.63], [5.72, 3.48, 7.2], [0.38, 10.58, 2.0], [8.23, 1.77, 3.46], [10.07, 7.56, 1.75]]}}, "density": {"method": "The volume that VASP's r²SCAN+rVV10 gave after the learned potential's quench.", "known_error": "It was 4% from the measured density (root mean square) in 45 oxide glasses and dense films.", "g_per_cm3": 3.35}, "thermal_conductivity": {"method": "Calculated by the harmonic theory of Allen and Feldman, in r²SCAN+rVV10 without spin, by our plane-wave PAW DFT code. That relaxed the cell's atoms again at its volume, to 0.003 eV/Å, and found its force constants by perturbation theory, at 500 eV and Γ. They were interpolated to 4×4×4 wavevectors, with the long-ranged forces of the Born charges. A mode's diffusivity sums its couplings to the others by the heat flux, and we gave that sum's delta function a Gaussian's standard deviation of 1.4 meV, which is four spacings of the lower half of the modes. The modes have Bose–Einstein statistics, and the structure is frozen at every temperature. Anharmonicity, the long free paths of sound waves, any electrons' heat and a film's interfaces are left out.", "known_error": "It usually reads low, and it failed its check on films. For about 55 bulk oxide glasses at room temperature, it gave a median 0.8 of the measured value, and 0.65 to 1.1 for eight in ten. About a quarter of those were measured as diffusivities, which we multiplied by our own heat capacities. For 19 oxide and nitride films the median was 0.8 too, but that range was 0.5 to 1.6, and it predicted the changes between one laboratory's films no better than assuming none. In–Zn and In–Ga–Zn oxides read 0.45 to 0.75, and no oxide of Hf or Zr could be checked. Other temperatures are nearly unchecked, and the cold values can be much lower still, as Si₃N₄'s was at 100 K.", "at_300_k_w_per_m_k": 1.03, "along_x_y_and_z_at_300_k_w_per_m_k": [1.0, 1.13, 0.954], "by_temperature_w_per_m_k": {"100 K": 0.464, "150 K": 0.678, "200 K": 0.834, "250 K": 0.946, "300 K": 1.03, "400 K": 1.14, "500 K": 1.2, "600 K": 1.24}}, "dielectric_response": {"method": "Perturbation theory in r²SCAN+rVV10 by our DFT code, on a shifted 2×2×2 mesh, with the ions' part from the harmonic modes at Γ. One soft mode can dominate that part in a cell.", "known_error": "These weren't themselves checked against measurements. In 356 oxide cells both constants were a median 2% above those of a method in VASP, whose static constant erred by about 25% against measured oxides. That one was 1.6 to 1.8 times too high for five of nine films with much La or Zr, and only 0.4 to 0.6 of the four highest measured constants, those of Nb₂O₅, SrTa₂O₆, LaLuO₃ and a bismuth borate.", "electronic_dielectric_constant": 3.03, "static_dielectric_constant": 9.0, "mean_born_charges_e": {"Al": 2.72, "N": -2.18, "O": -1.9, "Si": 3.14, "Y": 3.65}}, "run_times": ["r²SCAN+rVV10 relaxation, perturbation theory with a field and Allen–Feldman sums in our DFT code (102 atoms): 402 s on 16 vCPUs (AMD EPYC)."]}